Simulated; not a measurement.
{"formula": "BaAl2", "space_group": "Imma", "property": "plasma frequency and Fermi velocity", "method": {"name": "r²SCAN", "program": "The DFT code and BoltzTraP2 26.3.1", "known_error": "In our tests on 28 metals, its plasma frequencies missed the measured ones by 13% in the median and were mostly too high, most of all in the magnets Fe and FeSn, at 1.7 and 2.6 times the measured."}, "notes": ["BoltzTraP2 interpolated the bands from 12189 irreducible k-points. The sums over the Fermi surface are at 300 K, without spin–orbit coupling. The plasma frequency is Drude's, unscreened. All electrons are taken to have one mean free path λ, which isn't calculated. Correlations that make electrons heavier are left out."], "structure": {"cell": {"a": 4.961, "b": 8.424, "c": 7.815}, "sites": [["Ba", "4e", 0, 0.25, 0.0658], ["Al", "8h", 0, 0.0792, 0.6583]], "relaxed_in": "r²SCAN", "starting_structure": "a calculated one from the Alexandria database"}, "values": {"plasma_frequency_eV": 1.79, "rms_fermi_velocity_1e5_m_per_s": 5.43, "resistivity_times_mean_free_path_1e-16_ohm_m2": 88.5, "lowest_plasma_frequency_eV": 1.34, "highest_plasma_frequency_eV": 2.19, "resistivity_times_mean_free_path_along_best_axis_1e-16_ohm_m2": 61.9, "resistivity_times_mean_free_path_along_worst_axis_1e-16_ohm_m2": 142}, "ground_state": {"method": "r²SCAN", "program": "dft", "energy_above_hull_meV_per_atom": 8, "magnetic_order": "none"}, "notes_on_the_results": {"notes": ["The plasma frequency is 2.19 eV along a, 1.74 along c and 1.34 along b, with a root mean square of 1.79. On their own k-mesh, these sums have 0.11 states per eV and atom at the Fermi level.", "The resistivity times λ is 61.9 × 10⁻¹⁶ Ω m² along a, 93.6 along c and 142 along b, with a harmonic mean of 88.5."]}, "run_times": {"this_property": ["r²SCAN single point with band energies (6 atoms, 288 k-points, bands at 89 k-points): 10 s on 4 vCPUs (AMD EPYC).", "r²SCAN single point with band energies, 14 runs (6 atoms, 288 k-points): from 5 s (bands at 320 k-points) to 33 s (bands at 2,267 k-points) on 16 vCPUs, summing to 3.6 min.", "BoltzTraP2, band interpolation and Boltzmann transport, 4 runs (6 atoms, 4 bands): from 5 s (89 irreducible k-points) to 17 s (1,462 irreducible k-points) on 4 vCPUs (AMD EPYC), summing to 33 s.", "BoltzTraP2, band interpolation and Boltzmann transport, 2 runs (6 atoms, 4 bands): 72 s (4,533 irreducible k-points) and 9.2 min (12,189 irreducible k-points) on 32 vCPUs (AMD EPYC).", "Together these used 6.6 vCPU-hours."]}}